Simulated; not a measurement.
{"formula": "Fe2P2O7", "space_group": "P2_1/c", "property": "Bader charges", "method": {"name": "r²SCAN+U (U = 2.5 eV on Fe), with Bader's analysis of the density", "program": "our DFT code", "known_error": "In our tests on over 100 crystals, our DFT code's and VASP's mean charges of an element differed by 0.01 e in the median, and by about 0.3 e at most, in perchlorates, where our DFT code's match a calculation with all the electrons."}, "notes": ["Sites are numbered by element in the order of the structure's list, and are given only where an element's atoms differ by 0.05 e or more.", "A Bader charge is not an oxidation state: in a salt it's usually smaller, and in an alloy it also counts how the atoms share the space.", "Our own script averages the atoms' charges, and gives any maximum of the density on a bond between two like atoms of a non-metal or metalloid to those atoms.", "The remaining notes are on the crystal's structure and ground state.", "In our tests on oxides, the gap in r²SCAN with a U missed measured ones by 0.5 eV on average, and was about as often too wide as too narrow.", "r²SCAN+U can choose the wrong magnetic order, or give one to a crystal that really has none."], "caution": "The crystal's structure or ground state is in some doubt; see the notes after the results.", "structure": {"cell": {"a": 7.116, "b": 8.516, "c": 9.009, "beta": 114.23}, "sites": [["Fe", "4e", 0.2052, 0.0578, 0.3257], ["Fe", "4e", 0.2653, 0.0696, 0.8898], ["P", "4e", 0.029, 0.7246, 0.9683], ["P", "4e", 0.4402, 0.7339, 0.2599], ["O", "4e", 0.0196, 0.0927, 0.6568], ["O", "4e", 0.0506, 0.6164, 0.3994], ["O", "4e", 0.1241, 0.2303, 0.4525], ["O", "4e", 0.2446, 0.6714, 0.1045], ["O", "4e", 0.3884, 0.2427, 0.2989], ["O", "4e", 0.3887, 0.6106, 0.8133], ["O", "4e", 0.4795, 0.6033, 0.3853]], "relaxed_in": "r²SCAN+U (U = 2.5 eV on Fe)", "starting_structure": "a measured one from the Crystallography Open Database"}, "values": {"mean_charges_e": {"Fe": 1.56, "P": 3.89, "O": -1.56}, "charges_of_unlike_sites_e": {"O1": -1.54, "O2": -1.55, "O3": -1.54, "O4": -1.62, "O5": -1.55, "O6": -1.55, "O7": -1.54}, "mean_basin_volumes_Å3": {"Fe": 10.5, "P": 2.7, "O": 14.0}}, "ground_state": {"method": "r²SCAN+U", "program": "our DFT code", "energy_above_hull_meV_per_atom": 0, "magnetic_order": "antiferromagnetic"}, "notes_on_the_results": {"notes": ["The remaining notes are on the crystal's structure and ground state.", "The crystal's relaxation moved far from the starting structure."]}, "run_times": {"this_property": ["Our DFT code, r²SCAN+U single point with Bader charges (88 atoms, 48 k-points, spin-polarised): 5.5 min on 16 vCPUs (AMD EPYC)."]}}